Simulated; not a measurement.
{"formula": "Ca2Pt3Au4", "space_group": "Fmmm", "property": "relaxed structure and formation energy", "method": {"name": "r²SCAN", "program": "our DFT code", "known_error": "On alloys and other crystals with few anions or none in our tests, it missed measured formation enthalpies by 0.05 eV per atom and volumes by 1.5% on average. Its competing phases and elements may have used any of our builds. Put on one zero, their energies agreed within 0.13 meV per atom in nine of ten, but about one magnetic run in fifty ended in another state."}, "notes": ["A learned potential took the relaxation's first steps, and DFT finished it. No distortion of lower symmetry was looked for, except any that an order of spins or orbitals brings, so the crystal may be unstable against one.", "The values with spin–orbit coupling rest on a further run, with no atom moved. All the others leave it out. In our tests on six compounds, our DFT code and VASP differed by 0.01 eV per atom on average in the coupling's effect on the formation energy.", "The hull is built from a list of measured and predicted phases of these elements, in the same method. Most of those were relaxed by a learned potential and then loosely by DFT, which in a few left the potential's cell as it was.", "In our tests the cohesive energies of 22 transition metals missed by 0.4 eV per atom on average, and a compound carries its elements' errors in proportion.", "The states at the Fermi level are averaged over about 0.1 eV.", "A label such as Pt1 counts that element's sites, in the structure's order.", "The formation energy is relative to fcc Ca, fcc Pt and fcc Au.", "Our list of phases has no other structure of this formula, so none was compared."], "values": {"formation_energy_eV_per_atom": -0.665, "energy_above_hull_meV_per_atom": 2, "cohesive_energy_eV_per_atom": 4.54, "band_gap_eV": 0.0, "states_at_fermi_level_per_eV_per_atom": 0.28, "unenhanced_sommerfeld_coefficient_mJ_per_K2_per_mol_of_atoms": 0.66, "density_g_per_cm3": 14.15, "volume_Å3_per_atom": 18.95, "magnetic_order": "none", "formation_energy_with_spin_orbit_eV_per_atom": -0.65, "band_gap_with_spin_orbit_eV": 0.0, "states_at_fermi_level_with_spin_orbit_per_eV_per_atom": 0.31, "dimensions_of_bonding": 3, "is_polar": false, "nearest_neighbours_Å": {"Pt–Pt": 2.67, "Au–Au": 2.7, "Ca–Au": 3.12}, "neighbours": {"Ca": "8 Au (6 at 3.12 and 2 at 3.22 Å), 6 Pt (2 at 3.19 and 4 at 3.20 Å) and 1 Ca at 3.49 Å", "Pt1": "4 Pt at 2.68 Å, 4 Au at 2.80 Å and 4 Ca at 3.19 Å [icosahedron]", "Pt2": "4 Pt (2 at 2.67 and 2 at 2.68 Å), 4 Au at 2.86 Å and 4 Ca at 3.20 Å [icosahedron]", "Au": "6 Au at 2.70 to 3.41 Å, 3 Pt (1 at 2.80 and 2 at 2.86 Å) and 4 Ca (3 at 3.12 and 1 at 3.22 Å)"}, "lowest_mixture_of_other_formulas": [{"formula": "CaAu6", "space_group": "C2/c", "share_of_atoms": 0.467, "formation_energy_eV_per_atom": -0.388, "structure_is_from": "OQMD"}, {"formula": "CaPt2", "space_group": "Fd-3m", "share_of_atoms": 0.267, "formation_energy_eV_per_atom": -1.024, "structure_is_from": "the Materials Project"}, {"formula": "Ca3Pt7Au2", "space_group": "R-3m", "share_of_atoms": 0.267, "formation_energy_eV_per_atom": -0.798, "structure_is_from": "Alexandria"}], "energy_above_that_mixture_meV_per_atom": 2}, "structure": {"cell": {"a": 5.346, "b": 9.275, "c": 13.762}, "sites": [["Ca", "8i", 0, 0, 0.3731], ["Pt", "4a", 0, 0, 0], ["Pt", "8e", 0.25, 0.25, 0], ["Au", "16m", 0, 0.1593, 0.1731]], "relaxed_in": "r²SCAN", "before_relaxation": {"source": "a calculated one from the Alexandria database", "space_group": "Fmmm", "cell": {"a": 5.379, "b": 9.373, "c": 13.905}, "sites": [["Ca", "8i", 0, 0, 0.374], ["Pt", "4a", 0, 0, 0], ["Pt", "8e", 0.25, 0.25, 0], ["Au", "16m", 0, 0.1591, 0.1732]]}}, "notes_on_the_results": {"notes": ["The relaxed crystal is itself among the listed phases, one from Alexandria.", "No lower state came from starting with parallel spins.", "Its electrons could fill whole bands, but these overlap the next by at least 1.79 eV."]}, "run_times": {"relaxation_and_ground_state": ["The learned potential PET-MAD, first guess at the structure, which DFT may not use (9 atoms): 12 s on 4 vCPUs (AMD EPYC).", "Our DFT code, r²SCAN single point, 5 runs (9 atoms): from 13 s (240 k-points, light settings) to 29 s (600 k-points) on 4 vCPUs (AMD EPYC), summing to 97 s.", "Our DFT code, r²SCAN relaxation (9 atoms, 245 k-points, 5 steps): 11 s on 16 vCPUs (AMD EPYC).", "Our DFT code, r²SCAN single point with band energies (9 atoms, 240 k-points, bands at 218 k-points): 13 s on 16 vCPUs (AMD EPYC).", "Our DFT code, r²SCAN single point with density of states (9 atoms, 6×6×6 k-mesh, 12×12×12 k-mesh for the density of states): 10 s on 16 vCPUs (AMD EPYC).", "Our DFT code, r²SCAN+SOC single point with density of states (9 atoms, 6×6×6 k-mesh, 12×12×12 k-mesh for the density of states): 55 s on 16 vCPUs (AMD EPYC).", "Together these used 31 vCPU-minutes."]}}